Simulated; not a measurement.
{"formula": "CaZn2", "space_group": "Imma", "property": "optical response and colour of a metal", "method": {"name": "r²SCAN", "program": "our DFT code", "known_error": "In our tests on 21 metals, its reflectance near 633 nm missed the measured one by 4 percentage points in the median, but by 19 to 28 in copper, TiN and AuAl₂, and in an earlier test by 38 in VN."}, "notes": ["The spectrum is that of independent particles, without local fields or spin–orbit coupling. The free electrons' damping isn't calculated, but taken as 0.1 eV. The transitions between bands are smeared by 0.1 eV, and their lifetimes, which would smooth peaks and dips, are left out.", "A reflectance is a flat surface's at normal incidence, and the colour is that of its mirror reflection in daylight. They and ε are means over polarisations. The film is free-standing and has that mean ε, and the sunlight is AM1.5G. The sphere is far smaller than the wavelength, and a value for a range is a mean over photon energy. The dip is the lowest clear local minimum from 390 to 750 nm, and its place is only rough.", "The lowest plasmon is taken as the first energy at which ε₁ rises through zero with an ε₂ under 2, or under 5 if that zero is sharp. The strongest peak of energy loss can lie far higher. Over 8 eV ε₁ often grazes zero, so the plasmon can be many eV wide, and another zero could have counted. Its energy hasn't been tested against measurement."], "caution": "The crystal's structure or ground state is in some doubt; see the notes after the results.", "structure": {"cell": {"a": 4.537, "b": 7.332, "c": 7.434}, "sites": [["Ca", "4e", 0, 0.25, 0.0521], ["Zn", "8h", 0, 0.0641, 0.6636]], "relaxed_in": "r²SCAN", "starting_structure": "a calculated one from the Materials Project"}, "values": {"unscreened_plasma_energy_of_free_electrons_eV": 4.69, "least_unscreened_plasma_energy_over_polarisations_eV": 4.2, "polarisation_of_plasmon_and_onset": "along a", "lowest_plasmon_eV": 11.38, "interband_onset_eV": null, "reflectance_percent": {"450 nm": 63, "550 nm": 68, "633 nm": 68, "650 nm": 67}, "permittivity_at_633_nm": {"ε1": -12, "ε2": 20}, "dip_in_reflectance": {"wavelength_nm": 720, "reflectance_percent": 63}, "interband_ε2": {"0.5 eV": 50, "0.75 eV": 54, "1 eV": 36, "1.25 eV": 26, "1.5 eV": 21, "2 eV": 19, "3 eV": 8.0, "5 eV": 4.0}, "plasmonic_quality_−ε1/ε2_at_633_nm": 0.58, "colour_CIELAB": {"L*": 86, "a*": 0, "b*": 3, "C*": 3}, "sunlight_absorbed_by_an_opaque_piece_percent": 32, "daylight_through_a_10_nm_film_percent": 26, "width_of_hyperbolic_range_eV": 0.0, "absorption_of_a_small_sphere_in_water_um2_per_um3": {"400 to 700 nm": 20, "700 to 1350 nm": 4.9}, "mean_interband_ε2_from_800_to_2500_nm": 37}, "ground_state": {"method": "r²SCAN", "program": "our DFT code", "energy_above_hull_meV_per_atom": 0, "magnetic_order": "none"}, "notes_on_the_results": {"notes": ["Our DFT code found the electrons' ground state again for the spectrum, with its own PAW datasets, at the structure that an earlier build had relaxed. The spectrum's ε₁ includes, at each photon energy, the part from the empty bands above those that are summed, and from the atoms' cores where their datasets allow that.", "The free electrons' plasma energy is 4.69 eV (5.1 along a, 4.2 along b and 4.7 along c). The plasmon is given for light polarised along a, where the crystal conducts best. With the transitions between bands, the lowest plasmon lies at 11.38 eV, where that polarisation's ε₁ rises through zero and ε₂, with the free electrons' part, is 0.56.", "For light polarised along a, the ε₂ of the transitions between bands is already over 1 at 0.3 eV, the lowest energy that is looked at, so no onset is given. A clear window, in which it stays under 1 just above the plasmon, is looked for only where the plasmon lies under 5 eV.", "At 633 nm, by axis, ε is −15 + 14i along a, −6.4 + 22i along b and −14 + 25i along c. Depending on the polarisation, it reflects 73% along a, 61% along b and 70% along c, a contrast of 11 points by the unrounded values.", "The absorption of a small sphere of it in water has no strong, clear peak between 0.5 and 5 eV, but rises to 110 μm² per μm³ by 5 eV. The sphere's plasmon needs ε₁ near −3.5 and a small ε₂.", "ε₁ only grazes zero at the plasmon of 11.38 eV, so a small change in ε₁ would remove that crossing. At energies just above the plasmon it stays under 0.01, and it turns negative again at 11.58 eV. Its widest positive stretch after that is from 11.84 eV to the spectrum's end, at 22.73 eV.", "The remaining notes are on the crystal's structure and ground state.", "Only estimates put some other structures of this formula higher, so one may still be lower. They rest on stored DFT results in ABINIT's r²SCAN, shifted by a fit to the scale of our DFT code's r²SCAN. Only the shift depends on structures that a learned potential relaxed."]}, "run_times": {"this_property": ["Our DFT code, r²SCAN single point with independent-particle optics (6 atoms, 500 k-points, 48 empty bands, k·p interpolation between 250 of the k-points): 21 s on 16 vCPUs (Intel Xeon)."]}}